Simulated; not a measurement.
{"formula": "La2As", "space_group": "I4/mmm", "property": "magnetic moments under pressure", "method": {"name": "r²SCAN+rVV10, from cells of slightly less and more volume with the shape and atoms relaxed, at 0 K", "program": "dft", "known_error": "In our tests of r²SCAN on three strongly magnetic metals, the net moment's fall with pressure was within 12% of the measured one in two of them, but three times too small in YFe₂, and in 29 crystals whose d ln m/d ln V was 1 or more, another meta-GGA found no magnetic order in half, and typically differed by a factor of two in the rest."}, "caution": "The crystal's structure or ground state is in some doubt; see the notes after the results.", "structure": {"cell": {"a": 4.41, "c": 17.6}, "sites": [["La", "4c", 0, 0.5, 0], ["La", "4e", 0, 0, 0.182], ["As", "4e", 0, 0, 0.3642]], "relaxed_in": "r²SCAN+rVV10", "starting_structure": "a calculated one from the Alexandria database"}, "values": {"log_moment_slope_with_log_volume": 1.55, "hydrostatic_bulk_modulus_GPa": 62.9}, "ground_state": {"method": "r²SCAN+rVV10", "program": "dft", "energy_above_hull_meV_per_atom": 38, "magnetic_order": "ferromagnetic", "kind_of_order_is_decided_in_this_method": false}, "notes_on_the_results": {"notes": ["With 2% less and more volume (steps of 0.02 in ln V), and the shape and atoms relaxed, in the same magnetic order, the pressure changes by +1.31 and −1.20 GPa, which is a bulk modulus of 62.9 GPa. Each 1% of volume changes a by 0.37% and c by 0.26%.", "The integral of the spin density's size, which is 0.27 μB per atom, changes by −2.90% when squeezed and by +3.30% when stretched, so d ln m/d ln V is 1.55. The net moment changes by −0.020 and +0.024 μB per formula unit.", "The remaining notes are on the crystal's structure and ground state.", "The magnetic order is undecided, since the lowest states are too close to rank with confidence. DFT often gives a metal weak moments that the real one lacks, so this one's may not be real."]}, "run_times": {"this_property": ["r²SCAN+rVV10 relaxation in a fixed cell, 5 runs (6 atoms, 512 k-points, spin-polarised): from 18 s (2 steps) to 31 s (4 steps) on 16 vCPUs (Intel Xeon), summing to 2.1 min."]}}